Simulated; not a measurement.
{"title": "On β-ZrF₄(100) with one added ZrF₄ unit, one Zr atom takes 2 acnac in exchange for the surface's halide", "sort": "ligand exchange", "process": "A model of a step in thermal atomic layer etching. Materials and reagents are varied systematically, so this pair needn't be a known or workable etch.", "surface": "β-ZrF₄(100) with one added ZrF₄ unit. The reacting atom is the added Zr. As prepared it has 6 F as neighbours, of which 2 F are terminal. But the starting surface here is a rebuilt form that a search found, 0.06 eV below the prepared one in r²SCAN+rVV10, in which the Zr atom has 6 F as neighbours.", "notation": "Each energy is that of its equation's right side less the left, so it's negative where energy is released. What isn't in square brackets is a gas. acnac is 4-iminopent-2-en-2-olate.", "series": [{"series": "On fluorides and fluorinated surfaces, a metal atom takes 2 acnac in exchange for the surface's halide", "what_changes": "the surface", "here": "β-ZrF₄(100) with one added ZrF₄ unit"}, {"series": "On β-ZrF₄(100) with one added ZrF₄ unit, one Zr atom takes 2 of an anionic ligand in exchange for the surface's halide", "what_changes": "the ligand", "here": "acnac"}, {"series": "On β-ZrF₄(100) with one added ZrF₄ unit, one Zr atom takes one acnac after another", "what_changes": "their number", "here": 2}], "method": {"slab": "The slab was cut from the crystal, at r²SCAN+rVV10's lattice, as a stoichiometric and nonpolar one whose ending the learned potential PET-MAD chose. Both its sides were relaxed in r²SCAN+rVV10 before its lowest atoms were held. One formula unit was then put on top, in the lowest place that the potential found, as a model of a rough surface. A search with that potential then led to a lower form of its top, which DFT confirmed and relaxed. For this record DFT relaxed all but the 54 held atoms of the slab's 165 (Zr₃₃F₁₃₂), in a periodic cell of 12.59 by 12.59 Å at 75° (1.54 nm²) that is 35 Å high.", "dft": "Plane-wave PAW DFT in our DFT code, with a cutoff of 570 eV (around which the plane waves fade out), the Γ point alone, Gaussian smearing of 0.02 eV and a dipole correction. Each gas is one molecule in a box, at the same cutoff. Structures were converged on r²SCAN+rVV10's own forces, to 0.03 eV/Å unless a doubt says otherwise, by our optimiser, in which a learned potential only chooses the next point. Each energy is then a single point with a search for lower electronic states, magnetic ones included. The values in HSE06-D3(BJ), rev-vdW-DF2, RPBE and ωB97M-V are such single points on r²SCAN+rVV10's structures, and not those methods' own minima or saddles. RPBE has no dispersion term, so can put a state that dispersion binds, as it does a large adsorbed molecule, far too high.", "search": "Each changed surface was searched with the potential PET-MAD-S 1.6, learned from r²SCAN without spin, with D3(BJ) added, in 144 to 480 relaxations from random starts, short hot dynamics, ligands placed anew and hops of anions. Only forms in which every ligand is whole and bonded to the reacting atom, and no other metal atom has moved by over 1.6 Å, were counted. Those counts include a deeper search, from new starts and with more moves of anions, for the surface with 2 acnac on its Zr atom and 2 F fewer and the surface without its Zr atom and 4 F. The vacancy was also searched without the limit on moves, which gained 0.1 eV at most. More starts were then made from these states' forms and their relatives' (with other ligands, or more or fewer, on this slab or a like one), and most were first relaxed and ranked with a second learned potential. Such a start led DFT to the given form of [the starting surface] and [the surface with 1 acnac on its Zr atom and 1 F fewer]. This record's counts and times leave out that ranking, and the starts that weren't kept. Molecules' shapes and spins were searched with the learned potential OrbMol-v2. DFT relaxed the lowest one or few of each, and its own lowest is given. A lower form may exist.", "crystal": "The bulk crystal is ZrF₄ in the space group C2/c, relaxed in r²SCAN+rVV10, with a 3×3×4 mesh of k-points."}, "known_errors": ["This sort missed our check against the temperatures at which chlorosilanes and TiCl₄ begin to etch fluoride powders, which tests only an order. Over 17 cases, the energy of an atom's whole removal from one flat face in r²SCAN+rVV10 put 28 of 38 like pairs (74%) in the measured order, where the mark was 75% and chance gives 50%. Those cases rest on seven slabs, and no other ligand or sort of surface was tested.", "A search with twice the effort and another seed led DFT to a form of one of the changed surfaces over 0.1 eV lower in 11 of 46 repeated cases (by up to 1.33 eV). Those repeats were made without any deeper search. On halides, slabs with 1.5 to 2.1 times the atoms changed 12 cases' energies by 0.076 eV on average (2.1% of their mean size), and by at most 0.22. VASP, on the same structures and where it found the same total moments, changed 26 cases' energies by 0.035 eV on average (1.3% of their mean size), and by at most 0.18. A finer k-mesh changed 24 cases' energies by 0.007 eV on average (0.2% of their mean size), and by at most 0.08.", "With two or more ligands on the atom, one search alone can miss a far lower form. ", "Molecules and crystals passed our check of the changes between like cases, against measured or tabulated enthalpies, which include the vibrations that these energies lack. r²SCAN+rVV10's mean errors, with their shares of the enthalpies' mean size, were 0.17 eV (5%) for 19 sublimations of halides, 0.10 eV (9%) for 13 gaseous dimers and adducts, 0.31 eV (33%) for 9 gas reactions that each exchange two to four F for Cl (half of it from InF₃ alone) and 0.33 eV (35%) for 4 reactions that form gaseous acetylacetonates. In the first two groups its values mostly lie above the enthalpies. On r²SCAN+rVV10's structures the four shares were 4, 8, 50 and 52% in HSE06-D3(BJ); 11, 10, 39 and 46% in rev-vdW-DF2; 43, 42, 41 and 53% in RPBE; 4, 5, 35 and 24% in ωB97M-V.", "Energies are electronic ones, extrapolated to no smearing, with no zero-point, thermal or entropy terms and no spin–orbit coupling. They hold for this slab and coverage, and the slab's size wasn't varied for this case.", "These are differences between minima. No barrier was calculated, nor any decomposition of the ligands, and each gas is the one written molecule, though some would condense or form larger ones."], "values": [{"quantity": "energy to take up the last ligand from its acid", "definition": "[the surface with 1 acnac on its Zr atom and 1 F fewer] + Hacnac → [the surface with 2 acnac on its Zr atom and 2 F fewer] + HF", "eV": {"r²SCAN+rVV10": -0.41, "HSE06-D3(BJ)": -0.38, "rev-vdW-DF2": -0.24, "RPBE": 0.74, "ωB97M-V": -0.49}, "agreement": "The 4 methods with dispersion agree on the sign, and span 0.25 eV, or 61% of r²SCAN+rVV10's value. RPBE, without dispersion, has the opposite sign to r²SCAN+rVV10."}, {"quantity": "energy for the atom to leave with its ligands", "definition": "[the surface with 2 acnac on its Zr atom and 2 F fewer] → [the surface without its Zr atom and 4 F] + ZrF₂(acnac)₂", "eV": {"r²SCAN+rVV10": 3.27, "HSE06-D3(BJ)": 3.04, "rev-vdW-DF2": 2.59, "RPBE": 0.27, "ωB97M-V": 3.32}, "agreement": "The 4 methods with dispersion agree on the sign, and span 0.73 eV, or 22% of r²SCAN+rVV10's value. RPBE, without dispersion, has the same sign as r²SCAN+rVV10."}, {"quantity": "energy for the atom to leave as its plain halide", "definition": "[the starting surface] → [the surface without its Zr atom and 4 F] + ZrF₄", "eV": {"r²SCAN+rVV10": 2.1, "HSE06-D3(BJ)": 1.54, "rev-vdW-DF2": 1.21, "RPBE": -0.87, "ωB97M-V": 2.12}, "agreement": "The 4 methods with dispersion agree on the sign, and span 0.91 eV, or 43% of r²SCAN+rVV10's value. RPBE, without dispersion, has the opposite sign to r²SCAN+rVV10."}, {"quantity": "energy of the whole removal from this site", "definition": "[the starting surface] + 2 Hacnac → [the surface without its Zr atom and 4 F] + ZrF₂(acnac)₂ + 2 HF", "eV": {"r²SCAN+rVV10": 2.02, "HSE06-D3(BJ)": 1.44, "rev-vdW-DF2": 1.31, "RPBE": -0.24, "ωB97M-V": 1.92}, "agreement": "The 4 methods with dispersion agree on the sign, and span 0.71 eV, or 35% of r²SCAN+rVV10's value. RPBE, without dispersion, has the opposite sign to r²SCAN+rVV10."}, {"quantity": "energy of the whole removal from the bulk crystal", "definition": "[one Zr atom's share of the bulk crystal] + 2 Hacnac → ZrF₂(acnac)₂ + 2 HF", "eV": {"r²SCAN+rVV10": 2.51, "HSE06-D3(BJ)": 2.19, "rev-vdW-DF2": 1.99, "RPBE": 1.01, "ωB97M-V": 2.43}, "agreement": "The 4 methods with dispersion agree on the sign, and span 0.52 eV, or 21% of r²SCAN+rVV10's value. RPBE, without dispersion, has the same sign as r²SCAN+rVV10."}], "notes": ["HSE06-D3(BJ), rev-vdW-DF2 and above all RPBE put the prepared surface below the rebuilt one, which shifts their values wherever only one side is rebuilt.", "With 2 acnac, 1 of the surface's own F has gone to a new site, and that state's energy includes this, on which the methods can differ much."], "states": {"about": "All of these are r²SCAN+rVV10's, unless a key names another method. An atom's number is its place in the cell, and a bonded neighbour is any atom within about 1.3 times the sum of the covalent radii. A slab's gap and edges are those of the whole thin slab at its k-points, surface states and underside included, so they aren't the material's own. Where a molecule has no bound empty level, its LUMO is a state of its box. The dipole is the whole cell's, and is positive where its positive end is on top. Numbers differ from state to state. Positions are those of the reacting atom, its ligands and their bonded neighbours, or of the atoms around a vacancy, with the vacuum along +z.", "each": [{"state": "the starting surface", "formula": "Zr₃₃F₁₃₂", "other_starts_relaxed_by_dft_lie_higher_by_eV": [0.06], "bonded_neighbours_Å": {"Zr161": "F164 1.88, F146 2.00, F165 2.04, F162 2.07, F141 2.07, F163 2.08"}, "bonds_that_tie_it_to_the_surface_Å": {"Zr161": [2.0, 2.04, 2.07, 2.07, 2.08]}, "bader_charges_e": {"Zr161": 2.88}, "gap_eV": {"r²SCAN+rVV10": 5.35, "HSE06-D3(BJ)": 6.89}, "band_edges_from_the_vacuum_eV": {"r²SCAN+rVV10": {"highest_filled": -10.2, "lowest_empty": -4.84}, "HSE06-D3(BJ)": {"highest_filled": -11.37, "lowest_empty": -4.48}}, "dipole_e_Å": 0.36, "positions_Å": "F141 9.02 8.54 17.37; F146 10.94 7.50 18.76; Zr161 9.47 8.69 19.39; F162 7.69 9.72 19.18; F163 10.50 10.39 18.79; F164 9.75 8.88 21.24; F165 8.31 7.00 19.41"}, {"state": "the surface with 1 acnac on its Zr atom and 1 F fewer", "formula": "Zr₃₃C₅H₈NOF₁₃₁", "other_starts_relaxed_by_dft_lie_higher_by_eV": [0.15, 0.25, 0.28, 0.67], "bonded_neighbours_Å": {"Zr160": "F163 1.89, F164 2.11, F141 2.15, F142 2.16, O165 1.97, N171 2.17"}, "bonds_that_tie_it_to_the_surface_Å": {"Zr160": [2.11, 2.15, 2.16]}, "ligands'_bonds_to_metal_atoms_Å": ["acnac: O165–Zr160 1.97, N171–Zr160 2.17"], "rise_from_its_starting_place_Å": 1.21, "bader_charges_e": {"Zr160": 2.76, "O165": -1.23, "N171": -1.34, "sum over the ligands": -0.42}, "gap_eV": {"r²SCAN+rVV10": 2.63, "HSE06-D3(BJ)": 3.47}, "dipole_e_Å": 0.97}, {"state": "the surface with 2 acnac on its Zr atom and 2 F fewer", "formula": "Zr₃₃C₁₀H₁₆N₂O₂F₁₃₀", "other_starts_relaxed_by_dft_lie_higher_by_eV": [0.18, 0.31, 0.31], "bonded_neighbours_Å": {"Zr160": "O179 2.03, O164 2.04, F163 2.10, F141 2.19, F161 2.25, N170 2.20, N185 2.23"}, "bonds_that_tie_it_to_the_surface_Å": {"Zr160": [2.1, 2.19, 2.25]}, "ligands'_bonds_to_metal_atoms_Å": ["acnac: O164–Zr160 2.04, N170–Zr160 2.20", "acnac: O179–Zr160 2.03, N185–Zr160 2.23"], "rise_from_its_starting_place_Å": 0.8, "bader_charges_e": {"Zr160": 2.72, "O164": -1.23, "N170": -1.3, "O179": -1.23, "N185": -1.31, "sum over the ligands": -1.0}, "gap_eV": {"r²SCAN+rVV10": 2.05, "HSE06-D3(BJ)": 2.85}, "band_edges_from_the_vacuum_eV": {"r²SCAN+rVV10": {"highest_filled": -5.62, "lowest_empty": -3.57}, "HSE06-D3(BJ)": {"highest_filled": -6.08, "lowest_empty": -3.22}}, "dipole_e_Å": 1.44, "positions_Å": "F141 8.54 7.42 18.75; Zr160 9.25 8.91 20.19; F161 7.49 9.82 19.13; F163 10.01 9.77 18.43; O164 9.71 7.14 21.09; C165 10.67 6.52 21.70; C166 10.34 5.14 22.15; C167 11.89 7.11 21.91; C168 12.22 8.39 21.42; C169 13.64 8.85 21.57; N170 11.35 9.17 20.80; H171 9.53 5.18 22.88; H172 11.21 4.63 22.58; H173 9.97 4.56 21.30; H174 12.67 6.53 22.40; H175 14.23 8.42 20.76; H176 13.72 9.93 21.51; H177 14.07 8.49 22.50; H178 11.79 10.03 20.49; O179 7.81 9.01 21.62; C180 6.99 9.92 22.06; C181 5.73 9.39 22.66; C182 7.26 11.26 21.98; C183 8.46 11.80 21.43; C184 8.71 13.26 21.60; N185 9.34 11.05 20.81; H186 5.97 8.66 23.43; H187 5.11 10.19 23.07; H188 5.16 8.87 21.88; H189 6.55 11.96 22.41; H190 8.99 13.46 22.64; H191 9.51 13.62 20.95; H192 7.81 13.84 21.39; H193 10.12 11.60 20.45"}, {"state": "Hacnac", "formula": "C₅H₉NO", "bonded_neighbours_Å": {"H1": "N8 1.02"}, "bader_charges_e": {"H1": 0.51, "O2": -1.21, "N8": -1.28}}, {"state": "HF", "formula": "HF", "bonded_neighbours_Å": {"H1": "F2 0.92"}, "bader_charges_e": {"H1": 0.72, "F2": -0.72}}, {"state": "the surface without its Zr atom and 4 F", "formula": "Zr₃₂F₁₂₈", "other_starts_relaxed_by_dft_lie_higher_by_eV": [0.28], "bonded_neighbours_Å": {"F141": "Zr21 1.88", "F160": "Zr23 1.87", "Zr21": "F141 1.88, F142 1.91, F114 2.12, F111 2.14, F127 2.17, F110 2.21, F128 2.25", "Zr30": "F147 1.87, F128 2.02, F117 2.04, F134 2.04, F139 2.05, F109 2.12", "Zr26": "F148 1.87, F118 2.07, F122 2.08, F120 2.08, F125 2.10, F126 2.15, F121 2.20", "Zr22": "8 F at 2.07 to 2.14"}, "gap_eV": {"r²SCAN+rVV10": 5.56, "HSE06-D3(BJ)": 7.06}, "dipole_e_Å": 0.02, "positions_Å": "Zr21 5.99 9.62 17.95; Zr22 8.85 8.41 15.14; Zr26 12.36 7.21 17.04; Zr30 7.30 5.73 17.91; F141 6.92 10.15 19.50; F160 11.33 11.30 18.92"}, {"state": "ZrF₂(acnac)₂", "formula": "ZrC₁₀H₁₆N₂O₂F₂", "other_starts_relaxed_by_dft_lie_higher_by_eV": [0.09], "bonded_neighbours_Å": {"Zr1": "F2 1.94, F3 1.94, O19 2.10, O4 2.10, N25 2.27, N10 2.27"}, "bader_charges_e": {"Zr1": 2.73, "F2": -0.73, "F3": -0.73, "O4": -1.26, "N10": -1.31, "O19": -1.26, "N25": -1.31}, "homo_lumo_gap_eV": {"r²SCAN+rVV10": 3.49, "HSE06-D3(BJ)": 4.27}, "positions_Å": "Zr1 11.48 9.71 7.71; F2 11.65 11.25 6.54; F3 11.16 8.37 6.34; O4 12.58 10.63 9.23; C5 13.75 10.62 9.77; C6 13.96 11.58 10.89; C7 14.76 9.79 9.34; C8 14.63 8.86 8.27; C9 15.83 8.03 7.94; N10 13.51 8.72 7.59; H11 13.77 12.60 10.54; H12 13.22 11.38 11.68; H13 14.96 11.53 11.31; H14 15.72 9.84 9.84; H15 16.67 8.67 7.69; H16 16.13 7.44 8.81; H17 15.63 7.35 7.11; H18 13.59 8.01 6.87; O19 10.56 8.56 9.19; C20 9.46 8.48 9.86; C21 9.39 7.35 10.84; C22 8.42 9.36 9.70; C23 8.43 10.44 8.78; C24 7.21 11.32 8.74; N25 9.45 10.69 8.00; H26 9.52 6.40 10.31; H27 10.21 7.43 11.55; H28 8.44 7.33 11.38; H29 7.53 9.23 10.30; H30 7.06 11.79 9.72; H31 7.30 12.10 7.99; H32 6.32 10.72 8.53; H33 9.30 11.51 7.41"}, {"state": "ZrF₄", "formula": "ZrF₄", "bonded_neighbours_Å": {"Zr1": "F5 1.90, F3 1.90, F2 1.90, F4 1.90"}, "bader_charges_e": {"Zr1": 2.75, "F5": -0.69}}]}, "run_times": ["r²SCAN+rVV10 relaxation in our DFT code, with the learned potential PET-MAD choosing the steps, 15 runs (160 to 193 atoms): 61 to 598 s each on 16 vCPUs (AMD EPYC, AMD EPYC 9755, Intel Xeon, Intel Xeon 6975P-C).", "r²SCAN+rVV10 single point in our DFT code, with a search for lower electronic states, 15 runs (160 to 193 atoms): 142 to 1,083 s each on 16 vCPUs (AMD EPYC, AMD EPYC 9755, Intel Xeon, Intel Xeon 6975P-C, Intel Xeon Platinum 8259CL, Intel Xeon Platinum 8488C).", "search for low forms with the learned potential PET-MAD and D3(BJ), 7 runs (160 to 193 atoms): 2,609 to 4,687 s each on 16 vCPUs (AMD EPYC, Intel Xeon).", "search for low forms with the learned potential PET-MAD and D3(BJ) (165 atoms): 3,458 s on 32 vCPUs (AMD EPYC).", "rev-vdW-DF2 single point in our DFT code, with a search for lower electronic states, 5 runs (160 to 193 atoms): 96 to 198 s each on 16 vCPUs (AMD EPYC, AMD EPYC 9755).", "RPBE single point in our DFT code, with a search for lower electronic states, 5 runs (160 to 193 atoms): 77 to 158 s each on 16 vCPUs (AMD EPYC, AMD EPYC 9755).", "HSE06-D3(BJ) single point in our DFT code, with a search for lower electronic states, 3 runs (165 to 193 atoms): 23 to 31 s each on one H100.", "ωB97M-V single point in our DFT code, with a search for lower electronic states, 3 runs (165 to 193 atoms): 75 to 90 s each on one H100.", "search for a molecule's low forms with the learned potential OrbMol-v2, 4 runs (2 to 33 atoms): 13 to 255 s each on 8 vCPUs (AMD EPYC, Intel Xeon).", "r²SCAN+rVV10 relaxation of a molecule in our DFT code, with the learned potential OrbMol-v2 choosing the steps, 5 runs (2 to 33 atoms): 12 to 141 s each on 16 vCPUs (AMD EPYC, Intel Xeon).", "r²SCAN+rVV10 single point of a molecule in our DFT code, with a search for lower electronic states, 3 runs (2 to 16 atoms): 32 to 53 s each on 8 vCPUs (AMD EPYC).", "rev-vdW-DF2 single point of a molecule in our DFT code, with a search for lower electronic states, 3 runs (2 to 16 atoms): 18 to 33 s each on 8 vCPUs (AMD EPYC).", "RPBE single point of a molecule in our DFT code, with a search for lower electronic states, 3 runs (2 to 16 atoms): 9 to 18 s each on 8 vCPUs (AMD EPYC).", "HSE06-D3(BJ) single point of a molecule in our DFT code, with a search for lower electronic states, 2 runs (5 to 16 atoms): 12 to 19 s each on one H200.", "ωB97M-V single point of a molecule in our DFT code, with a search for lower electronic states, 2 runs (5 to 16 atoms): 14 to 20 s each on one H200.", "HSE06-D3(BJ) single point of a molecule in our DFT code, with a search for lower electronic states (2 atoms): 19 s on 8 vCPUs (AMD EPYC).", "ωB97M-V single point of a molecule in our DFT code, with a search for lower electronic states (2 atoms): 66 s on 8 vCPUs (AMD EPYC).", "HSE06-D3(BJ) single point in our DFT code, with a search for lower electronic states, 2 runs (160 atoms): 21 to 22 s each on one H200.", "ωB97M-V single point in our DFT code, with a search for lower electronic states, 2 runs (160 atoms): 59 to 61 s each on one H200.", "r²SCAN+rVV10 single point of a molecule in our DFT code, with a search for lower electronic states, 2 runs (33 atoms): 138 to 247 s each on 16 vCPUs (AMD EPYC, Intel Xeon).", "rev-vdW-DF2 single point of a molecule in our DFT code, with a search for lower electronic states (33 atoms): 84 s on 16 vCPUs (AMD EPYC 9755).", "RPBE single point of a molecule in our DFT code, with a search for lower electronic states (33 atoms): 52 s on 16 vCPUs (AMD EPYC 9755).", "HSE06-D3(BJ) single point of a molecule in our DFT code, with a search for lower electronic states (33 atoms): 13 s on one H100.", "ωB97M-V single point of a molecule in our DFT code, with a search for lower electronic states (33 atoms): 25 s on one H100.", "r²SCAN+rVV10 single point of the bulk crystal in our DFT code, with a search for lower electronic states (30 atoms): 18 s on 16 vCPUs (AMD EPYC).", "rev-vdW-DF2 single point of the bulk crystal in our DFT code, with a search for lower electronic states (30 atoms): 11 s on 16 vCPUs (AMD EPYC).", "RPBE single point of the bulk crystal in our DFT code, with a search for lower electronic states (30 atoms): 10 s on 16 vCPUs (AMD EPYC).", "HSE06-D3(BJ) single point of the bulk crystal in our DFT code, with a search for lower electronic states (30 atoms): 23 s on one H200.", "ωB97M-V single point of the bulk crystal in our DFT code, with a search for lower electronic states (30 atoms): 36 s on one H200."]}